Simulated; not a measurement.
{"formula": "ZrS3", "space_group": "Cmcm", "property": "Seebeck coefficient against doping and temperature", "of": {"carriers": "electrons"}, "method": {"name": "Boltzmann equation at a constant relaxation time, on HSE06's bands with spin–orbit coupling, as our own script fitted them to its levels and r²SCAN's", "program": "The DFT code and BoltzTraP2 26.3.1", "known_error": "In our only tests with gaps over 1 eV in r²SCAN, on three oxides and TiCoSb, whose gaps reach 2.2 eV, it fell short of all 14 measured coefficients, typically by a third. Our checks add no k-points between the lines that a note describes, so a value can occasionally be off by several times what they show, above all where many bands cross near an edge, as in a supercell."}, "notes": ["Each mass is that of one parabolic band with as many electrons and the same conductivity or Seebeck coefficient.", "While one sign of carrier conducts, the coefficient depends on how the relaxation time changes with energy, and not on its length. The second set of values has scattering in proportion to the density of states, which in doped crystals missed measurements by more, nearly always falling short, and sometimes had the wrong sign.", "The highest power factor is sought among the dopings of 10¹⁷ to 10²¹ per cm³ that give the coefficient the carriers' own sign, and leave the Fermi level within 0.5 eV of the gap.", "Doping only moves the Fermi level in the static crystal's bands, which is crude at 10²¹ per cm³. Phonon drag and polarons are left out, and whether the crystal can be so doped or so heated isn't calculated.", "The remaining notes are on the crystal's structure and ground state.", "The gap in r²SCAN+rVV10 is typically 20 to 30% too narrow, by our tests."], "caution": "Some of these results are doubtful; see the notes after them.", "structure": {"cell": {"a": 5.144, "b": 18.237, "c": 3.637}, "sites": [["Zr", "4c", 0, 0.1742, 0.25], ["S", "4c", 0, 0.7233, 0.25], ["S", "8g", 0.2015, 0.9118, 0.25]], "relaxed_in": "r²SCAN+rVV10", "starting_structure": "a calculated one from the Alexandria database"}, "values": {"net_doping_per_cm3": [1e+18, 1e+19, 1e+20, 1e+21], "seebeck_coefficient_microvolt_per_K": {"300 K": [-505, -309, -132, -26], "600 K": [-588, -391, -199, -57], "900 K": [-636, -438, -244, -92]}, "seebeck_coefficient_with_scattering_by_density_of_states_microvolt_per_K": {"300 K": [-454, -260, -100, 6], "600 K": [-550, -353, -169, -8], "900 K": [-597, -399, -206, -28]}, "seebeck_coefficient_by_axis_microvolt_per_K": {"a": {"300 K": [-502, -306, -130, -8], "600 K": [-582, -384, -192, -36], "900 K": [-626, -428, -232, -89]}, "b": {"300 K": [-466, -269, -80, null], "600 K": [-530, -332, -139, -105], "900 K": [-586, -388, -199, -132]}, "c": {"300 K": [-509, -313, -136, -29], "600 K": [-594, -396, -203, -60], "900 K": [-641, -443, -248, -91]}}, "conductivity_over_relaxation_time_1e18_per_ohm_m_s": {"300 K": [0.037, 0.37, 3.6, 29], "600 K": [0.035, 0.35, 3.5, 28], "900 K": [0.033, 0.33, 3.3, 28]}, "conductivity_over_relaxation_time_by_axis_1e18_per_ohm_m_s": {"a": {"300 K": [0.025, 0.25, 2.4, 15], "600 K": [0.023, 0.23, 2.2, 14], "900 K": [0.021, 0.21, 2.0, 14]}, "b": {"300 K": [0.0072, 0.07, 0.51, null], "600 K": [0.0046, 0.045, 0.36, 1.6], "900 K": [0.0033, 0.033, 0.28, 1.8]}, "c": {"300 K": [0.08, 0.8, 7.9, 70], "600 K": [0.078, 0.78, 7.8, 69], "900 K": [0.076, 0.76, 7.5, 66]}}, "undoped_seebeck_coefficient_microvolt_per_K": {"900 K": -434}, "undoped_seebeck_coefficient_with_scattering_by_density_of_states_microvolt_per_K": {"900 K": -868}, "undoped_seebeck_coefficient_by_axis_microvolt_per_K": {"a": {"900 K": -545}, "b": {"900 K": -420}, "c": {"900 K": -406}}, "undoped_conductivity_over_relaxation_time_1e18_per_ohm_m_s": {"900 K": 0.0001}, "undoped_conductivity_over_relaxation_time_by_axis_1e18_per_ohm_m_s": {"a": {"900 K": 6e-05}, "b": {"900 K": 1e-05}, "c": {"900 K": 0.00023}}, "undoped_carriers_of_each_sign_per_cm3": {"900 K": 2100000000000000.0}, "fermi_level_above_the_conduction_band_bottom_eV": {"300 K": [-0.09, -0.02, 0.06, 0.34], "600 K": [-0.23, -0.11, 0.03, 0.33], "900 K": [-0.39, -0.21, -0.02, 0.31]}, "conductivity_mass_in_electron_masses": {"300 K": [0.76, 0.76, 0.78, 0.97], "600 K": [0.8, 0.8, 0.82, 0.99], "900 K": [0.84, 0.85, 0.86, 1.0]}, "seebeck_mass_in_electron_masses": {"300 K": [1.1, 1.1, 1.1, 0.85], "600 K": [1.0, 1.0, 1.0, 0.96], "900 K": [1.0, 1.0, 1.0, 1.1]}, "highest_power_factor_over_relaxation_time_1e10_W_per_m_K2_s": {"300 K": 6.3, "600 K": 14, "900 K": 23}, "doping_at_that_power_factor_per_cm3": {"300 K": 9e+19, "600 K": 2e+20, "900 K": 3e+20}, "seebeck_coefficient_at_that_power_factor_microvolt_per_K": {"300 K": -140, "600 K": -160, "900 K": -151}, "gap_of_these_bands_eV": 1.82}, "ground_state": {"method": "r²SCAN+rVV10", "program": "dft", "energy_above_hull_meV_per_atom": 7, "magnetic_order": "none"}, "notes_on_the_results": {"notes": ["The bands are r²SCAN's, corrected by a fit to HSE06's own levels at 53 k-points. Near the edges the fit misses a point that is left out of it by about 6 meV, on average.", "The bands have a gap of 1.82 eV, against a gap of 1.28 eV in r²SCAN with spin–orbit coupling.", "Within 0.3 eV of their bottom, the conduction bands have minima at the zone-boundary point k = (0, 1, 0) (one valley). Here k is in the reciprocal axes of the conventional cell. Valleys with a barrier of under 15 meV between them count as one. Where two bands cross, the interpolation can make the crossing look like a valley.", "The sums count the calculated bands' states within 1.2 eV of the band edges, with BoltzTraP2's limit on the Fermi function's argument (fd._FD_XMAX) set to 60. For the second set, our script finds the mean squared velocity at each energy in bins of 0.005 meV, on up to eight randomly shifted k-meshes.", "BoltzTraP2 interpolated the bands from 694 k-points that symmetry leaves distinct, and misses further points near the edges by about 1 meV. The crystal's lattice planes lie up to 9.1 Å apart, so each k-point near a band edge was put on a line of 16 across the zone, at right angles to those planes. As a check, the sums were repeated with lines of half as many, and with a Fourier series that is smoother from one line to the next, each time with other random shifts. That changes the given tables of Seebeck coefficients and conductivities by 2% or less, with a coefficient's size taken as at least 86 μV/K and at most 500. The values along an axis are null wherever it conducts under 2% as well as the best, since the fit's errors of a few meV can exceed the bands' own dispersion along it.", "The undoped values hang on the gap, and the coefficient above all on the assumption that electrons and holes have the same relaxation time. At 900 K they hold only for a perfect crystal, since a real one's defects can outnumber so few carriers. At 300 and 600 K so few carriers cross the gap that they aren't given.", "The values without an axis are for grains of all orientations side by side. It can conduct under 5% as well along b as it does at best, so the coefficient there is of little use.", "The remaining notes are on the crystal's structure and ground state.", "The crystal lies 7 meV per atom above another structure of this formula, one from the Materials Project in space group P2_1/m."]}, "run_times": {"this_property": ["r²SCAN single point, 2 runs (8 atoms): 4 s (60 k-points) and 17 s (200 k-points) on 4 vCPUs.", "r²SCAN single point with band energies, 2 runs (8 atoms, 60 k-points): 6 s (bands at 4 k-points) and 22 s (bands at 83 k-points) on 4 vCPUs.", "r²SCAN+SOC single point with band energies, 5 runs (8 atoms, 60 k-points): from 5 s (bands at 16 k-points) to 15 s (bands at 78 k-points) on 16 vCPUs, summing to 54 s.", "Gaussian-process model of a hybrid's correction to the bands, 3 runs: 1 to 2 s each on 4 vCPUs (Intel Xeon), summing to 5 s.", "HSE06+SOC single point with band energies, 2 runs (8 atoms, 48 k-points, light settings): 52 s (bands at 21 k-points) and 57 s (bands at 16 k-points) on 16 vCPUs (AMD EPYC).", "r²SCAN+SOC single point with band energies, 3 runs (8 atoms, 60 k-points, bands at 155 k-points): 54 to 62 s each on 16 vCPUs (Intel Xeon), summing to 2.9 min.", "BoltzTraP2, band interpolation and Boltzmann transport, 3 runs (8 atoms, 11 bands): from 15 s (384 irreducible k-points) to 18 s (694 irreducible k-points) on 4 vCPUs (AMD EPYC), summing to 50 s.", "BoltzTraP2, band interpolation and search for valleys (8 atoms, 11 bands, 235 irreducible k-points): 3 s on 4 vCPUs (AMD EPYC).", "Together these used 96 vCPU-minutes."]}}